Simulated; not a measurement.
{"formula": "NdPd2As2", "space_group": "I4/mmm", "property": "optical response and colour of a metal", "method": {"name": "r²SCAN", "program": "our DFT code", "known_error": "In our tests on 21 metals, its reflectance near 633 nm missed the measured one by 4 percentage points in the median, but by 19 to 28 in copper, TiN and AuAl₂, and in an earlier test by 38 in VN."}, "notes": ["The spectrum is that of independent particles, without local fields or spin–orbit coupling. The free electrons' damping isn't calculated, but taken as 0.1 eV. The transitions between bands are smeared by 0.1 eV, and their lifetimes, which would smooth peaks and dips, are left out.", "A reflectance is a flat surface's at normal incidence, and the colour is that of its mirror reflection in daylight. They and ε are means over polarisations. The film is free-standing and has that mean ε, and the sunlight is AM1.5G. The sphere is far smaller than the wavelength, and a value for a range is a mean over photon energy.", "The 4f electrons of Nd are held in the core, so every transition from or to them is missing.", "The lowest plasmon is taken as the first energy at which ε₁ rises through zero with an ε₂ under 2, or under 5 if that zero is sharp. The strongest peak of energy loss can lie far higher. Over 8 eV ε₁ often grazes zero, so the plasmon can be many eV wide, and another zero could have counted. Its energy hasn't been tested against measurement.", "The remaining notes are on the crystal's structure and ground state.", "A real form can lie above another if it is made at high pressure or temperature. DFT can also misrank two forms, as r²SCAN puts rutile above anatase, and hcp Co above bcc.", "Nd is calculated as trivalent, with its 4f electrons held in the core, so their moment and levels are left out. Its PAW file is pslibrary's, regenerated with an added f projector that was set by agreement with VASP."], "caution": "The crystal's structure or ground state is in some doubt; see the notes after the results.", "values": {"unscreened_plasma_energy_of_free_electrons_eV": 4.43, "least_unscreened_plasma_energy_over_polarisations_eV": 4.1, "polarisation_of_plasmon_and_onset": "along c", "lowest_plasmon_eV": 14.44, "interband_onset_eV": null, "reflectance_percent": {"450 nm": 44, "550 nm": 47, "633 nm": 52, "650 nm": 52}, "permittivity_at_633_nm": {"ε1": 0.78, "ε2": 13}, "interband_ε2": {"0.5 eV": 36, "0.75 eV": 33, "1 eV": 32, "1.25 eV": 25, "1.5 eV": 19, "2 eV": 13, "3 eV": 11, "5 eV": 7.1}, "colour_CIELAB": {"L*": 75, "a*": 2, "b*": 3, "C*": 4}, "sunlight_absorbed_by_an_opaque_piece_percent": 46, "daylight_through_a_10_nm_film_percent": 33, "width_of_hyperbolic_range_eV": 0.0, "absorption_of_a_small_sphere_in_water_um2_per_um3": {"400 to 700 nm": 18, "700 to 1350 nm": 6.3}, "mean_interband_ε2_from_800_to_2500_nm": 29}, "structure": {"cell": {"a": 4.278, "c": 10.432}, "sites": [["Nd", "2a", 0, 0, 0], ["Pd", "4d", 0, 0.5, 0.25], ["As", "4e", 0, 0, 0.3805]], "relaxed_in": "r²SCAN", "starting_structure": "a calculated one from the Materials Project"}, "ground_state": {"method": "r²SCAN", "program": "our DFT code", "energy_above_hull_meV_per_atom": 37, "magnetic_order_without_4f_moments": "none"}, "notes_on_the_results": {"notes": ["The free electrons' plasma energy is 4.43 eV (4.1 across c and 5.0 along c). The plasmon is given for light polarised along c, where the crystal conducts best. That polarisation's ε₁ first rises through zero at 3.36 eV, but with an ε₂ of 6.7 that is too damped to count as a plasmon. The lowest zero that is sharp, or has little loss, is the plasmon at 14.44 eV.", "Up to 8 eV, the mean ε₂ of the transitions between bands has local peaks of 35 at 0.6 eV and 8.6 at 6.6 eV. For light polarised along c, the ε₂ of the transitions between bands is already over 1 at 0.3 eV, the lowest energy that is looked at, so no onset is given. A clear window, in which it stays under 1 just above the plasmon, is looked for only where the plasmon lies under 5 eV.", "At 633 nm, by axis, ε is 6.2 + 15i across c and −10 + 10i along c. Depending on the polarisation, it reflects 43% across c and 68% along c, a contrast of 25 points.", "The absorption of a small sphere of it in water has no strong, clear peak between 0.5 and 5 eV, but rises to 49 μm² per μm³ by 5 eV. The sphere's plasmon needs ε₁ near −3.5 and a small ε₂.", "From 1.30 eV to 3.35 eV, ε₁ is negative for one polarisation and positive for another, and that is the widest of several such stretches. But to count as hyperbolic it has to be larger in size than ε₂ in both, and no such range is 0.05 eV wide. Within that stretch it comes nearest at 1.88 eV, where ε is 6.3 + 14i across c and −13 + 11i along c.", "The remaining notes are on the crystal's structure and ground state.", "Another structure of this formula, one built by analogy with a form of NdNi₂As₂, in space group P4/nmm, lies 15 meV per atom below the crystal."]}, "run_times": {"this_property": ["Our DFT code, r²SCAN single point with independent-particle optics (5 atoms, 600 k-points, 44 empty bands): 4.6 min on 4 vCPUs (AMD EPYC)."]}}